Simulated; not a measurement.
{"formula": "Ba3SrCl4F4", "space_group": "P4mm", "property": "Bader charges", "method": {"name": "r²SCAN, with Bader's analysis of the density", "program": "our DFT code", "known_error": "In our tests on over 100 crystals, our DFT code's and VASP's mean charges of an element differed by 0.01 e in the median, and by about 0.3 e at most, in perchlorates, where our DFT code's match a calculation with all the electrons."}, "notes": ["A Bader charge is not an oxidation state: in a salt it's usually smaller, and in an alloy it also counts how the atoms share the space.", "Our own script averages the atoms' charges, and gives any maximum of the density on a bond between two like atoms of a non-metal or metalloid to those atoms.", "The remaining notes are on the crystal's structure and ground state.", "The gap of a halide in r²SCAN is typically 25 to 35% too narrow, by our tests."], "values": {"mean_charges_e": {"Ba": 1.66, "Sr": 1.7, "Cl": -0.82, "F": -0.85}, "mean_basin_volumes_Å3": {"Ba": 24.0, "Sr": 17.9, "Cl": 31.0, "F": 14.1}}, "structure": {"cell": {"a": 4.339, "c": 14.357}, "sites": [["Ba", "1a", 0, 0, 0], ["Ba", "1a", 0, 0, 0.4868], ["Ba", "1b", 0.5, 0.5, 0.6974], ["Sr", "1b", 0.5, 0.5, 0.1953], ["Cl", "1a", 0, 0, 0.2661], ["Cl", "1a", 0, 0, 0.7737], ["Cl", "1b", 0.5, 0.5, 0.4096], ["Cl", "1b", 0.5, 0.5, 0.925], ["F", "2c", 0.5, 0, 0.1044], ["F", "2c", 0.5, 0, 0.5924]], "relaxed_in": "r²SCAN", "starting_structure": "a calculated one from the Materials Project"}, "ground_state": {"method": "r²SCAN", "program": "our DFT code", "energy_above_hull_meV_per_atom": 9, "magnetic_order": "none"}, "run_times": {"this_property": ["Our DFT code, r²SCAN single point with Bader charges (12 atoms, 144 k-points): 26 s on 4 vCPUs (Intel Xeon)."]}}